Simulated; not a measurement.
{"series": "Ions by the loss of Cp from MCp(PH3), in the gas", "what_changes": "the central atom, M", "about": "These values are gathered from the members' own records, and the series may have further members that aren't given here. A pair of members is compared in the methods that have both. The methods disagree on it if two put it in opposite orders, each by more than any stated margin, and it's otherwise too close to tell if one is within that margin. Signs are counted likewise. A percentage is null where the mean size is within the margin. Agreement between methods doesn't show that they're right.", "quantities": [{"quantity": "the threshold at 0 K of dissociative attachment, with the electron on what is lost, in eV"}, {"quantity": "the threshold at 0 K of dissociative ionisation, in eV", "methods_and_checks": ["A threshold is the least energy that an electron has to bring for the parts at rest, with no barrier or resonance calculated, and a negative one means that the step gives out energy. Single points in PySCF, in a triple-zeta basis with diffuse functions (quadruple zeta for CCSD(T)), on ωB97X-D3(BJ) structures, with a shared spin–orbit shift and, unless the value is vertical, zero-point energy. A member may never have been made. Each ion has the lowest form that any start reached. Other isomers weren't searched for, and may lie lower. The check that follows covers only the members that are marked as within it. On 16 measured thresholds of dissociative ionisation (of halomethanes, three hydrides and three carbonyls), ωB97M-V is off by a mean of 0.25 eV (2.1%), which passes the limit of 3% that was set beforehand, as do its trends."], "members": [{"member": "e⁻ + CoCp(PH3) → Co(PH3)⁺ + Cp + 2 e⁻", "note": "ωB97M-V is 0.67 eV from CCSD(T) for this value, so the main value is unsure. CCSD(T) is unsure, since its triples move it by 0.70 eV for this value.", "ωB97M-V": 9.59, "PBE0-D3(BJ)": 9.65, "r²SCAN-D4": 10.06, "B2GP-PLYP-D3(BJ)": 9.83, "CCSD(T)": 10.25}, {"member": "e⁻ + RhCp(PH3) → Rh(PH3)⁺ + Cp + 2 e⁻", "note": "ωB97M-V is 0.44 eV from CCSD(T) for this value, so the main value is unsure. CCSD(T) is unsure, since its triples move it by 0.65 eV for this value. Its own record has more doubts.", "ωB97M-V": 9.6, "PBE0-D3(BJ)": 9.68, "r²SCAN-D4": 9.92, "B2GP-PLYP-D3(BJ)": 9.89, "CCSD(T)": 10.04}, {"member": "e⁻ + IrCp(PH3) → Ir(PH3)⁺ + Cp + 2 e⁻", "ωB97M-V": 10.5, "PBE0-D3(BJ)": 10.58, "r²SCAN-D4": 10.71, "B2GP-PLYP-D3(BJ)": 10.79, "CCSD(T)": 10.75}, {"member": "e⁻ + CuCp(PH3) → Cu(PH3)⁺ + Cp + 2 e⁻", "note": "ωB97M-V is 0.50 eV from CCSD(T) for this value, so the main value is unsure.", "ωB97M-V": 9.34, "PBE0-D3(BJ)": 9.36, "r²SCAN-D4": 9.74, "B2GP-PLYP-D3(BJ)": 9.61, "CCSD(T)": 9.84}], "agreement": {"margin": 0.05, "all methods": {"on_each_member's_sign": {"agree": 4, "disagree": 0}, "on_each_pair's_order": {"agree": 5, "disagree": 1}}, "PBE0-D3(BJ) against ωB97M-V": {"on_each_member's_sign": {"agree": 4, "disagree": 0}, "on_each_pair's_order": {"agree": 5, "disagree": 0, "too_close_to_tell": 1}, "mean_difference": 0.06, "mean_absolute_difference_as_percent_of_the_mean_size": 0.6, "mean_absolute_difference_in_changes_between_members_as_percent_of_their_mean_size": 5.7}, "r²SCAN-D4 against ωB97M-V": {"on_each_member's_sign": {"agree": 4, "disagree": 0}, "on_each_pair's_order": {"agree": 5, "disagree": 0, "too_close_to_tell": 1}, "mean_difference": 0.35, "mean_absolute_difference_as_percent_of_the_mean_size": 3.6, "mean_absolute_difference_in_changes_between_members_as_percent_of_their_mean_size": 24.6}, "B2GP-PLYP-D3(BJ) against ωB97M-V": {"on_each_member's_sign": {"agree": 4, "disagree": 0}, "on_each_pair's_order": {"agree": 5, "disagree": 0, "too_close_to_tell": 1}, "mean_difference": 0.272, "mean_absolute_difference_as_percent_of_the_mean_size": 2.8, "mean_absolute_difference_in_changes_between_members_as_percent_of_their_mean_size": 4.9}, "CCSD(T) against ωB97M-V": {"on_each_member's_sign": {"agree": 4, "disagree": 0}, "on_each_pair's_order": {"agree": 5, "disagree": 0, "too_close_to_tell": 1}, "mean_difference": 0.462, "mean_absolute_difference_as_percent_of_the_mean_size": 4.7, "mean_absolute_difference_in_changes_between_members_as_percent_of_their_mean_size": 37.0}}}, {"quantity": "the threshold at 0 K of dissociative attachment, with the electron on what remains, in eV"}]}